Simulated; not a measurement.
{"formula": "Sc3OsC3", "space_group": "Cmcm", "property": "orbital make-up of the electronic states", "method": {"name": "r²SCAN, with Löwdin's projections of the states", "program": "our DFT code", "known_error": "In our tests on 61 crystals, our DFT code and VASP agreed within 0.05 eV on a centre and 1 point on a share nine times in ten, but another choice of orbitals often changes a share by 10 to 60% of itself, and typically moves a centre by 0.1 eV, or by 0.3 for an early metal's d and 0.7 for a metal's p."}, "notes": ["Our DFT code projects the states on free atoms' orbitals, made orthogonal by Löwdin's method, and our own script averages over energy, so counts and shares are approximate.", "A shell's centre is the mean energy of the middle 80% of its filled states, over all its element's atoms, and its marks are the means around their 10% and 90% points. Its count includes its share of the bonds, so a formally empty shell has one too.", "Energies are from the Fermi level, and states are counted down to −12 eV, or −17 for Sc 3d and C 2p. A shell may have gaps between its marks, so its centre is a mean and needn't be a level. Weight in a distant band can pull a mark far out, and the centre too.", "Densities of states are of both spins, and are converged to about 5%, except beside narrow peaks and in dips. Those at the Fermi level are averaged over about 0.1 eV, so beside a steep edge they take in its tail.", "The rest of the states lies in shells that aren't named, such as most elements' outer s, or in no orbital, as between the atoms. Most metals' empty p shells aren't projected on, so their neighbours' counts and shares take in part of that weight.", "The d shell of Sc is wide enough to take in part of the neighbours' states, so its weight in the filled states and at the Fermi level can be too high.", "These states are calculated without spin–orbit coupling, which would split Os 5d."], "structure": {"cell": {"a": 8.285, "b": 9.732, "c": 4.725}, "sites": [["Sc", "4c", 0, 0.1079, 0.25], ["Sc", "8g", 0.22, 0.3805, 0.25], ["Os", "4c", 0, 0.686, 0.25], ["C", "4c", 0, 0.8808, 0.25], ["C", "8g", 0.2184, 0.622, 0.25]], "relaxed_in": "r²SCAN", "starting_structure": "a calculated one from the Alexandria database"}, "values": {"filled_shells": {"Sc 3d": {"electrons_per_atom": 1.8, "centre_eV": -2.67, "lower_mark_eV": null, "upper_mark_eV": -0.3}, "Os 5d": {"electrons_per_atom": 6.5, "centre_eV": -4.21, "lower_mark_eV": null, "upper_mark_eV": -1.6}, "C 2p": {"electrons_per_atom": 3.4, "centre_eV": -3.39, "lower_mark_eV": -5.4, "upper_mark_eV": -1.5}}, "states_at_the_fermi_level_per_eV_per_atom": 0.53, "mean_states_per_eV_per_atom_in_ranges_from_the_fermi_level": {"−1.5 to 0 eV": 0.32, "−0.3 to 0 eV": 0.48, "0 to 0.3 eV": 0.53, "0 to 1.5 eV": 0.45}, "shares_at_the_fermi_level_percent": {"Sc 3d": 52, "Os 5d": 19, "C 2p": 19, "the rest": 10}, "states_at_the_fermi_level_per_eV_per_atom_of_its_element": {"Sc 3d": 0.64, "Os 5d": 0.72, "C 2p": 0.23}}, "ground_state": {"method": "r²SCAN", "program": "our DFT code", "energy_above_hull_meV_per_atom": 7, "magnetic_order": "none"}, "notes_on_the_results": {"notes": ["Part of Sc 3d lies far down, among the s bands, which pull its lower mark down to −8.2 eV, so that isn't given as a value.", "Part of Os 5d lies far down, among the s bands, which pull its lower mark down to −7.9 eV, so that isn't given as a value.", "Within 1.5 eV of the Fermi level the density of states, per eV and atom and averaged over about 0.1 eV, is highest (0.54) at +0.05 eV. Within 1.5 eV of the Fermi level it is lowest (0.10) at −1.20 eV."]}, "run_times": {"this_property": ["Our DFT code, r²SCAN single point with density of states (14 atoms, 288 k-points, 1,694-point k-mesh for the density of states): 33 s on 16 vCPUs (Intel Xeon)."]}}